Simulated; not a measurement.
{"formula": "Ta8CN7", "space_group": "Fm-3m", "property": "optical response and colour of a metal", "method": {"name": "r²SCAN", "program": "dft", "known_error": "In our tests on 21 metals, its reflectance near 633 nm missed the measured one by 4 percentage points in the median, but by 19 to 28 in copper, TiN and AuAl₂, and in an earlier test by 38 in VN."}, "notes": ["The spectrum is that of independent particles, without local fields or spin–orbit coupling. The free electrons' damping isn't calculated, but taken as 0.1 eV. The transitions between bands are smeared by 0.1 eV, and their lifetimes, which would smooth peaks and dips, are left out.", "A reflectance is a flat surface's at normal incidence, and the colour is that of its mirror reflection in daylight. They and ε are means over polarisations. The film is free-standing and has that mean ε, and the sunlight is AM1.5G. The sphere is far smaller than the wavelength, and a value for a range is a mean over photon energy.", "The lowest plasmon is taken as the first energy at which ε₁ rises through zero with an ε₂ under 2, or under 5 if that zero is sharp. The strongest peak of energy loss can lie far higher. Over 8 eV ε₁ often grazes zero, so the plasmon can be many eV wide, and another zero could have counted. Its energy hasn't been tested against measurement."], "structure": {"cell": {"a": 8.817}, "sites": [["Ta", "8c", 0.25, 0.25, 0.25], ["Ta", "24e", 0.2426, 0, 0], ["C", "4a", 0, 0, 0], ["N", "4b", 0.5, 0.5, 0.5], ["N", "24d", 0, 0.25, 0.25]], "relaxed_in": "r²SCAN", "starting_structure": "an ordered model of a disordered alloy, made by putting other elements into a structure from the Materials Project or the Crystallography Open Database and relaxing it with the learned potential PET-OMat"}, "values": {"unscreened_plasma_energy_of_free_electrons_eV": 7.89, "lowest_plasmon_eV": 19.91, "interband_onset_eV": null, "reflectance_percent": {"450 nm": 83, "550 nm": 83, "633 nm": 88, "650 nm": 89}, "permittivity_at_633_nm": {"ε1": -26, "ε2": 9.7}, "interband_ε2": {"0.5 eV": 226, "0.75 eV": 112, "1 eV": 48, "1.25 eV": 25, "1.5 eV": 15, "2 eV": 9.0, "3 eV": 3.7, "5 eV": 3.9}, "plasmonic_quality_−ε1/ε2_at_633_nm": 2.7, "colour_CIELAB": {"L*": 94, "a*": 1, "b*": 1, "C*": 2}, "sunlight_absorbed_by_an_opaque_piece_percent": 12, "daylight_through_a_10_nm_film_percent": 25, "absorption_of_a_small_sphere_in_water_um2_per_um3": {"400 to 700 nm": 11, "700 to 1350 nm": 0.89}, "mean_interband_ε2_from_800_to_2500_nm": 72}, "ground_state": {"method": "r²SCAN", "program": "dft", "energy_above_hull_meV_per_atom": 325, "magnetic_order": "none"}, "notes_on_the_results": {"notes": ["The mean ε₁ first rises through zero at 4.39 eV, but with an ε₂ of 3.2 that is too damped to count as a plasmon. With such a loss a zero counts only if its width is under a fifth of its energy, and this one's width is 1.16 eV. The lowest zero that is sharp, or has little loss, is the plasmon at 19.91 eV.", "The mean ε₂ of the transitions between bands is already over 1 at 0.3 eV, the lowest energy that is looked at, so no onset is given. A clear window, in which it stays under 1 just above the plasmon, is looked for only where the plasmon lies under 5 eV.", "Between 0.5 and 5 eV, a small sphere of it in water absorbs with its most prominent peak at 3.63 eV, where its cross-section for each volume is 122 μm² per μm³ and ε is −3.3 + 3.2i. The sphere's plasmon needs ε₁ near −3.5 and a small ε₂."]}, "run_times": {"this_property": ["r²SCAN single point with independent-particle optics (16 atoms, 7×7×7 k-mesh, 97 empty bands): 11 min on 4 vCPUs (Intel Xeon)."]}}